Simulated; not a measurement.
{"formula": "Ca3TeO6", "space_group": "R-3", "property": "Bader charges", "method": {"name": "r²SCAN, with Bader's analysis of the density", "program": "our DFT code", "known_error": "In our tests on over 100 crystals, our DFT code's and VASP's mean charges of an element differed by 0.01 e in the median, and by about 0.3 e at most, in perchlorates, where our DFT code's match a calculation with all the electrons."}, "notes": ["A Bader charge is not an oxidation state: in a salt it's usually smaller, and in an alloy it also counts how the atoms share the space.", "Our own script averages the atoms' charges, and gives any maximum of the density on a bond between two like atoms of a non-metal or metalloid to those atoms.", "The values leave out spin–orbit coupling.", "The remaining notes are on the crystal's structure and ground state.", "The gap in r²SCAN is typically 20 to 30% too narrow, by our tests."], "values": {"mean_charges_e": {"Ca": 1.6, "Te": 3.42, "O": -1.37}, "mean_basin_volumes_Å3": {"Ca": 12.1, "Te": 8.5, "O": 16.0}}, "structure": {"cell": {"a": 9.392, "c": 11.05}, "sites": [["Ca", "18f", 0.0389, 0.2684, 0.2085], ["Te", "3a", 0, 0, 0], ["Te", "3b", 0, 0, 0.5], ["O", "18f", 0.0262, 0.1767, 0.8955], ["O", "18f", 0.0287, 0.1863, 0.4047]], "relaxed_in": "r²SCAN", "starting_structure": "a calculated one from the Open Quantum Materials Database"}, "ground_state": {"method": "r²SCAN", "program": "our DFT code", "energy_above_hull_meV_per_atom": 0, "magnetic_order": "none"}, "run_times": {"this_property": ["Our DFT code, r²SCAN single point with Bader charges (20 atoms, 128 k-points): 27 s on 4 vCPUs (AMD EPYC)."]}}